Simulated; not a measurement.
{"formula": "KVO3", "space_group": "Pbcm", "property": "relaxed structure and ground state", "method": {"name": "r²SCAN+D3", "program": "dft", "in_general": "The crystal is relaxed with density functional theory in a plane-wave PAW code, using r²SCAN+D3, with spin. That is r²SCAN, a meta-GGA functional, with the D3(BJ) correction for dispersion forces. DFT starts from a learned potential's guess (PET-MAD or PET-OMat) where that lies near the starting structure, and from the starting structure too where the guess goes far. A few collinear magnetic orders are tried wherever a moment survives, and the relaxation keeps the starting symmetry unless such an order lowers it. All this is at 0 K, for perfectly ordered crystals, without zero-point energy, spin–orbit coupling or a Hubbard U. D3 adds an attraction between pairs of atoms, whose strength goes by their elements and their numbers of neighbours. It is used with Becke–Johnson damping and without its three-body term. D4 has one, but its pair terms differ too, since they depend on charges and have other fitted numbers. In the binding between layers, chains or molecules, that difference outweighed the triples in about half of 38 crystals that we compared. For some elements the pairs' strength can change abruptly with the number of neighbours, which put steps of up to 75 meV per atom in the energies of their measured crystals as we scaled the cells. Such steps turned up with Cr, Mn, Fe, Co, Ni, Ge, Mo, Tc, Ru, Pd, In, Sn, W, Re, Tl and Pb, though seldom with some of them."}, "values": {"volume_Å3_per_atom": 15.26, "density_g_per_cm3": 3.0, "formation_energy_eV_per_atom": -2.548, "band_gap_eV": 3.43, "least_direct_gap_eV": 3.45, "magnetic_order": "none"}, "structure": {"cell": {"a": 5.129, "b": 10.587, "c": 5.622}, "sites": [["K", "4d", 0.0618, 0.1042, 0.25], ["V", "4d", 0.4733, 0.8405, 0.25], ["O", "4c", 0.413, 0.25, 0], ["O", "4d", 0.1527, 0.8506, 0.25], ["O", "4d", 0.398, 0.4816, 0.25]], "relaxed_in": "r²SCAN+D3", "starting_structure": "a measured one from the Crystallography Open Database", "before_relaxation": {"space_group": "Pbcm", "cell": {"a": 5.176, "b": 10.794, "c": 5.68}, "sites": [["K", "4d", 0.0643, 0.1046, 0.25], ["V", "4d", 0.4765, 0.8383, 0.25], ["O", "4c", 0.4112, 0.25, 0], ["O", "4d", 0.1602, 0.8514, 0.25], ["O", "4d", 0.3893, 0.4759, 0.25]]}}, "measured": ["Measured at an unlisted temperature: a = 5.176 Å, b = 10.794 Å and c = 5.680 Å (Hawthorne and Calvo, Journal of Solid State Chemistry 22, 157, 1977; COD 1527491). The relaxed volume is 3.8% smaller. In the measured cell, the relaxed fractional coordinates put every atom within 0.08 Å of its measured place."], "notes_on_the_results": {"notes": ["Relaxed KVO₃: space group Pbcm, 20 atoms in the primitive cell, 15.26 Å³ per atom, 3.00 g/cm³", "Neighbours: K has 8 O at 2.69 to 3.06 Å [2 more O at 3.42 Å]. V has 4 O (1 at 1.63, 1 at 1.65 and 2 at 1.80 Å) [VO₄ tetrahedron, uneven bonds, angles 103 to 111°]. O1 has 2 V at 1.80 Å (142° apart) and 2 K at 2.76 Å. O2 has 1 V at 1.65 Å and 4 K (1 at 2.72, 1 at 2.83 and 2 at 3.06 Å). O3 has 1 V at 1.63 Å and 2 K at 2.69 and 3.06 Å. The shortest V–V distance is 3.40 Å, K–V 3.46 Å and K–K 3.63 Å.", "Formation energy: −2.548 eV per atom, from bcc K (space group Im-3m), bcc V (space group Im-3m) and O₂ molecules.", "Magnetism: no moments survive from a start with parallel spins.", "Band gap (r²SCAN+D3): 3.43 eV, indirect, from a point near k = (0.5, 0, 0.4) to the zone-boundary point k = (0.5, 0, 0). The least direct gap is 3.45 eV, at the zone-boundary point k = (0.5, 0, 0). Here k is in the reciprocal axes of the conventional cell."]}, "run_times": {"this_calculation": ["r²SCAN+D3 single point, 2 runs (20 atoms): 17 s (36 k-points, spin-polarised) and 18 s (144 k-points) on 4 vCPUs (AMD EPYC).", "r²SCAN+D3 relaxation (20 atoms, 36 k-points, 7 steps): 8 s on 16 vCPUs (Intel Xeon).", "r²SCAN+D3 single point with band energies (20 atoms, 36 k-points, bands at 73 k-points): 7 s on 16 vCPUs (AMD EPYC).", "r²SCAN+D3 single point with band energies (20 atoms, 36 k-points, bands at 11 k-points): 10 s on 4 vCPUs (AMD EPYC).", "s-dftd3, D3 dispersion energies at several volumes (20 atoms): 1 s on 4 vCPUs (AMD EPYC).", "Together these used 7.1 vCPU-minutes."]}}